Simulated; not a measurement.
{"series": "Ions by the loss of F from SFₙCl, in the gas", "what_changes": "the number of F ligands, n", "about": "These values are gathered from the members' own records, and the series may have further members that aren't given here. A pair of members is compared in the methods that have both. The methods disagree on it if two put it in opposite orders, each by more than any stated margin, and it's otherwise too close to tell if one is within that margin. Signs are counted likewise. A percentage is null where the mean size is within the margin. Agreement between methods doesn't show that they're right.", "quantities": [{"quantity": "the threshold at 0 K of dissociative attachment, with the electron on what is lost, in eV", "methods_and_checks": ["A threshold is the least energy that an electron has to bring for the parts at rest, with no barrier or resonance calculated, and a negative one means that the step gives out energy. Single points in PySCF, in a triple-zeta basis with diffuse functions (quadruple zeta for CCSD(T)), on ωB97X-D3(BJ) structures, with a shared spin–orbit shift and, unless the value is vertical, zero-point energy. A member may never have been made. Each ion has the lowest form that any start reached. Other isomers weren't searched for, and may lie lower. Thresholds of attachment aren't checked against measurements."], "members": [{"member": "e⁻ + SFCl → SCl + F⁻", "ωB97M-V": 0.25, "PBE0-D3(BJ)": 0.21, "r²SCAN-D4": 0.21, "B2GP-PLYP-D3(BJ)": 0.05, "CCSD(T)": 0.14}, {"member": "e⁻ + SF2Cl → SFCl + F⁻", "ωB97M-V": -1.24, "PBE0-D3(BJ)": -0.97, "r²SCAN-D4": -0.75, "B2GP-PLYP-D3(BJ)": -1.27, "CCSD(T)": -1.34}, {"member": "e⁻ + SF3Cl → SF2Cl + F⁻", "ωB97M-V": 0.46, "PBE0-D3(BJ)": 0.37, "r²SCAN-D4": 0.37, "B2GP-PLYP-D3(BJ)": 0.27, "CCSD(T)": 0.42}, {"member": "e⁻ + SF4Cl → SF3Cl + F⁻", "ωB97M-V": -1.51, "PBE0-D3(BJ)": -1.26, "r²SCAN-D4": -1.1, "B2GP-PLYP-D3(BJ)": -1.54, "CCSD(T)": -1.53}, {"member": "e⁻ + SF5Cl → SF4Cl + F⁻", "ωB97M-V": 0.59, "PBE0-D3(BJ)": 0.51, "r²SCAN-D4": 0.46, "B2GP-PLYP-D3(BJ)": 0.45, "CCSD(T)": 0.68}], "agreement": {"margin": 0.05, "all methods": {"on_each_member's_sign": {"agree": 4, "disagree": 0, "too_close_to_tell": 1}, "on_each_pair's_order": {"agree": 10, "disagree": 0}}, "PBE0-D3(BJ) against ωB97M-V": {"on_each_member's_sign": {"agree": 5, "disagree": 0}, "on_each_pair's_order": {"agree": 10, "disagree": 0}, "mean_difference": 0.062, "mean_absolute_difference_as_percent_of_the_mean_size": 18.0, "mean_absolute_difference_in_changes_between_members_as_percent_of_their_mean_size": 17.8}, "r²SCAN-D4 against ωB97M-V": {"on_each_member's_sign": {"agree": 5, "disagree": 0}, "on_each_pair's_order": {"agree": 10, "disagree": 0}, "mean_difference": 0.128, "mean_absolute_difference_as_percent_of_the_mean_size": 28.6, "mean_absolute_difference_in_changes_between_members_as_percent_of_their_mean_size": 29.5}, "B2GP-PLYP-D3(BJ) against ωB97M-V": {"on_each_member's_sign": {"agree": 4, "disagree": 0, "too_close_to_tell": 1}, "on_each_pair's_order": {"agree": 10, "disagree": 0}, "mean_difference": -0.118, "mean_absolute_difference_as_percent_of_the_mean_size": 14.6, "mean_absolute_difference_in_changes_between_members_as_percent_of_their_mean_size": 8.5}, "CCSD(T) against ωB97M-V": {"on_each_member's_sign": {"agree": 5, "disagree": 0}, "on_each_pair's_order": {"agree": 10, "disagree": 0}, "mean_difference": -0.036, "mean_absolute_difference_as_percent_of_the_mean_size": 8.9, "mean_absolute_difference_in_changes_between_members_as_percent_of_their_mean_size": 8.1}}}, {"quantity": "the threshold at 0 K of dissociative ionisation, in eV", "methods_and_checks": ["A threshold is the least energy that an electron has to bring for the parts at rest, with no barrier or resonance calculated, and a negative one means that the step gives out energy. Single points in PySCF, in a triple-zeta basis with diffuse functions (quadruple zeta for CCSD(T)), on ωB97X-D3(BJ) structures, with a shared spin–orbit shift and, unless the value is vertical, zero-point energy. A member may never have been made. Each ion has the lowest form that any start reached. Other isomers weren't searched for, and may lie lower. The check that follows covers only the members that are marked as within it. On 16 measured thresholds of dissociative ionisation (of halomethanes, three hydrides and three carbonyls), ωB97M-V is off by a mean of 0.25 eV (2.1%), which passes the limit of 3% that was set beforehand, as do its trends."], "members": [{"member": "e⁻ + SFCl → SCl⁺ + F + 2 e⁻", "ωB97M-V": 13.17, "PBE0-D3(BJ)": 12.96, "r²SCAN-D4": 12.95, "B2GP-PLYP-D3(BJ)": 12.92, "CCSD(T)": 13.07}, {"member": "e⁻ + SF2Cl → SFCl⁺ + F + 2 e⁻", "ωB97M-V": 11.74, "PBE0-D3(BJ)": 11.79, "r²SCAN-D4": 11.96, "B2GP-PLYP-D3(BJ)": 11.69, "CCSD(T)": 11.71}, {"member": "e⁻ + SF3Cl → SF2Cl⁺ + F + 2 e⁻", "ωB97M-V": 11.85, "PBE0-D3(BJ)": 11.82, "r²SCAN-D4": 11.97, "B2GP-PLYP-D3(BJ)": 11.78, "CCSD(T)": 11.82}, {"member": "e⁻ + SF4Cl → SF3Cl⁺ (as loosely held pieces) + F + 2 e⁻", "note": "SF3Cl⁺ has 1 stretched or broken S–Cl bond (2.97 Å). Without the long bond, its pieces are SF3 (Hirshfeld charge +0.87) and Cl (Hirshfeld charge +0.13). So this value isn't comparable with an intact ion's.", "ωB97M-V": 12.19, "PBE0-D3(BJ)": 12.4, "r²SCAN-D4": 12.68, "B2GP-PLYP-D3(BJ)": 12.11, "CCSD(T)": 12.13}, {"member": "e⁻ + SF5Cl → SF4Cl⁺ + F + 2 e⁻", "ωB97M-V": 13.21, "PBE0-D3(BJ)": 13.14, "r²SCAN-D4": 13.27, "B2GP-PLYP-D3(BJ)": 13.17, "CCSD(T)": 13.26}], "agreement": {"margin": 0.05, "all methods": {"on_each_member's_sign": {"agree": 5, "disagree": 0}, "on_each_pair's_order": {"agree": 8, "disagree": 0, "too_close_to_tell": 2}}, "PBE0-D3(BJ) against ωB97M-V": {"on_each_member's_sign": {"agree": 5, "disagree": 0}, "on_each_pair's_order": {"agree": 8, "disagree": 0, "too_close_to_tell": 2}, "mean_difference": -0.01, "mean_absolute_difference_as_percent_of_the_mean_size": 0.9, "mean_absolute_difference_in_changes_between_members_as_percent_of_their_mean_size": 22.5}, "r²SCAN-D4 against ωB97M-V": {"on_each_member's_sign": {"agree": 5, "disagree": 0}, "on_each_pair's_order": {"agree": 8, "disagree": 0, "too_close_to_tell": 2}, "mean_difference": 0.134, "mean_absolute_difference_as_percent_of_the_mean_size": 1.8, "mean_absolute_difference_in_changes_between_members_as_percent_of_their_mean_size": 37.1}, "B2GP-PLYP-D3(BJ) against ωB97M-V": {"on_each_member's_sign": {"agree": 5, "disagree": 0}, "on_each_pair's_order": {"agree": 9, "disagree": 0, "too_close_to_tell": 1}, "mean_difference": -0.098, "mean_absolute_difference_as_percent_of_the_mean_size": 0.8, "mean_absolute_difference_in_changes_between_members_as_percent_of_their_mean_size": 10.6}, "CCSD(T) against ωB97M-V": {"on_each_member's_sign": {"agree": 5, "disagree": 0}, "on_each_pair's_order": {"agree": 9, "disagree": 0, "too_close_to_tell": 1}, "mean_difference": -0.034, "mean_absolute_difference_as_percent_of_the_mean_size": 0.4, "mean_absolute_difference_in_changes_between_members_as_percent_of_their_mean_size": 7.7}}}, {"quantity": "the threshold at 0 K of dissociative attachment, with the electron on what remains, in eV", "methods_and_checks": ["A threshold is the least energy that an electron has to bring for the parts at rest, with no barrier or resonance calculated, and a negative one means that the step gives out energy. Single points in PySCF, in a triple-zeta basis with diffuse functions (quadruple zeta for CCSD(T)), on ωB97X-D3(BJ) structures, with a shared spin–orbit shift and, unless the value is vertical, zero-point energy. A member may never have been made. Each ion has the lowest form that any start reached. Other isomers weren't searched for, and may lie lower. Thresholds of attachment aren't checked against measurements."], "members": [{"member": "e⁻ + SFCl → SCl⁻ + F", "ωB97M-V": 1.11, "PBE0-D3(BJ)": 1.08, "r²SCAN-D4": 1.16, "B2GP-PLYP-D3(BJ)": 1.0, "CCSD(T)": 0.99}, {"member": "e⁻ + SF2Cl → SFCl⁻ + F", "ωB97M-V": 0.36, "PBE0-D3(BJ)": 0.38, "r²SCAN-D4": 0.53, "B2GP-PLYP-D3(BJ)": 0.2, "CCSD(T)": 0.23}, {"member": "e⁻ + SF3Cl → SF2Cl⁻ + F", "ωB97M-V": 0.3, "PBE0-D3(BJ)": 0.31, "r²SCAN-D4": 0.46, "B2GP-PLYP-D3(BJ)": 0.16, "CCSD(T)": 0.24}, {"member": "e⁻ + SF4Cl → SF3Cl⁻ + F", "ωB97M-V": -0.41, "PBE0-D3(BJ)": -0.42, "r²SCAN-D4": -0.35, "B2GP-PLYP-D3(BJ)": -0.57, "CCSD(T)": -0.41}, {"member": "e⁻ + SF5Cl → SF4Cl⁻ + F", "ωB97M-V": -0.45, "PBE0-D3(BJ)": -0.44, "r²SCAN-D4": -0.44, "B2GP-PLYP-D3(BJ)": -0.55, "CCSD(T)": -0.31}], "agreement": {"margin": 0.05, "all methods": {"on_each_member's_sign": {"agree": 5, "disagree": 0}, "on_each_pair's_order": {"agree": 8, "disagree": 1, "too_close_to_tell": 1}}, "PBE0-D3(BJ) against ωB97M-V": {"on_each_member's_sign": {"agree": 5, "disagree": 0}, "on_each_pair's_order": {"agree": 9, "disagree": 0, "too_close_to_tell": 1}, "mean_difference": 0.0, "mean_absolute_difference_as_percent_of_the_mean_size": 3.0, "mean_absolute_difference_in_changes_between_members_as_percent_of_their_mean_size": 3.1}, "r²SCAN-D4 against ωB97M-V": {"on_each_member's_sign": {"agree": 5, "disagree": 0}, "on_each_pair's_order": {"agree": 9, "disagree": 0, "too_close_to_tell": 1}, "mean_difference": 0.09, "mean_absolute_difference_as_percent_of_the_mean_size": 17.1, "mean_absolute_difference_in_changes_between_members_as_percent_of_their_mean_size": 11.1}, "B2GP-PLYP-D3(BJ) against ωB97M-V": {"on_each_member's_sign": {"agree": 5, "disagree": 0}, "on_each_pair's_order": {"agree": 8, "disagree": 0, "too_close_to_tell": 2}, "mean_difference": -0.134, "mean_absolute_difference_as_percent_of_the_mean_size": 25.5, "mean_absolute_difference_in_changes_between_members_as_percent_of_their_mean_size": 4.4}, "CCSD(T) against ωB97M-V": {"on_each_member's_sign": {"agree": 5, "disagree": 0}, "on_each_pair's_order": {"agree": 8, "disagree": 0, "too_close_to_tell": 2}, "mean_difference": -0.034, "mean_absolute_difference_as_percent_of_the_mean_size": 17.1, "mean_absolute_difference_in_changes_between_members_as_percent_of_their_mean_size": 17.0}}}]}